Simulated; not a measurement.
{"material": "amorphous Mg₁O₀.₈₆N₀.₁ on monolayer WS₂", "family": "amorphous insulators on monolayer channels", "design": {"channel": "WS2", "host": "Mg", "guest": null, "share": 0.2, "nitrogen": 0.1}, "what": "one periodic stack of amorphous Mg₁O₀.₈₆N₀.₁ and monolayer WS₂, with two interfaces", "formula": "Mg76W12H8N8O68S24", "method": "A stack is periodic, with one perfect trigonal prismatic sheet of 12 formula units between the two faces of a film of the insulator. The film was melted and quenched alone by the learned potential PET-MAD, with every mass set to 25 u, and four hydrogens on each face, which extra anions balance (two H₂O in an oxide). Restraints kept it within 21 Å, the anions apart, and each hydrogen on an anion near its face. That potential, with D3's dispersion, laid the sheet on the film and set the stack's height. Then r²SCAN+rVV10 relaxed its atoms for up to about eight steps at Γ, and r²SCAN at one other k-point lined up the sheet and the film's middle by the potentials at their atoms. The insulator's edges are medians over 6 cells of the glass alone, which PET-MAD quenched and r²SCAN relaxed. They are from PBE0 with 1/ε∞ of exact exchange, in one snapshot of PET-MAD's zero-point and 300 K vibrations. The sheet is cut from the 2H crystal, as r²SCAN+rVV10 relaxes that. Its edges are the free sheet's in HSE06, each moved as spin–orbit coupling moves r²SCAN's. The code is our DFT code, but for the crystal, the spin–orbit shifts and the glass's ε∞, which are VASP's.", "check_against_measurements": {"summary": "This method failed its check, against 20 barriers for holes by photoemission on MoS₂ and WS₂ of one or more layers. A change of insulator was 1.31 eV off (root mean square), where 0.5 was allowed and predicting no change gives 1.28. The values were 1.0 eV off, and the worst, one each of TiO₂ and ZnO, 2.5 eV. Three changes of channel on silica were 0.95 eV off, against 0.57. Six conduction edges by internal photoemission were from 0.4 eV too low to 1.4 eV too high. These figures are from before hydrogen was tethered to the anions in the melt. The channel's gap, which the barrier for electrons subtracts, is unchecked, as are the density, the permittivity and the bonds.", "properties": {}}, "caveats": ["The barriers rest on the dipoles of the film's faces, which the potential and the assumed amount of hydrogen set, and the standard errors leave that out. The potential feels no long-range field, and nothing keeps a film unpolarised. So a stack's barriers are for the film's middle, between faces whose own can differ by 2 eV. An insulator that is grown on a sheet may meet it quite differently, and its screening of the sheet's gap isn't included.", "A stack has a gap if r²SCAN gives it over 0.3 eV at its one k-point. The others are averaged in, and the mean is unsound if they are the majority.", "By our own rule, a cell is partly crystallised if its cations' strongest Bragg peak is over half a perfect crystal's. Glassy ones have 0.15 to 0.4 of it, and some lie between.", "The hybrid's gaps of these glasses can miss those of real films by about 2 eV either way. Silica's is 9.9 eV against a measured 8.9 (Afanas'ev and Stesmans, 2000).", "The quick quench leaves defects in some films, such as molecules of water, or silicon with under four anions."], "this_stack": {"electron_barrier_ev": 1.717, "hole_barrier_ev": 0.377, "r2scan_gap_at_one_k_point_ev": 1.115}, "mean_of_all_stacks": {"electron_barrier_ev": 2.098, "hole_barrier_ev": -0.003, "percent_with_a_gap": 56.25}, "partly_crystallised": false, "strongest_bragg_peak_of_the_cations": 0.223, "closest_pair_across_without_hydrogen": {"atoms": "S–N", "angstrom": 2.95}, "hydrogens_on_no_anion": 0, "oxygens_with_two_or_more_hydrogens": 0, "quench_ps": 15.0, "structure_from_learned_potential": {"lattice_angstrom": [[10.97, 0.0, 0.0], [-5.485, 9.5, 0.0], [0.0, 0.0, 26.506]], "sites_fractional": [["W", 0.1826, 0.6839, 0.0595], ["S", 0.8506, 0.3536, 0.9983], ["S", 0.8508, 0.3509, 0.1167], ["W", 0.3504, 0.0191, 0.0569], ["S", 0.0175, 0.6856, 0.0006], ["S", 0.0163, 0.6868, 0.1178], ["W", 0.184, 0.1864, 0.0558], ["S", 0.8495, 0.8504, 0.9983], ["S", 0.8495, 0.8532, 0.1163], ["W", 0.3504, 0.5183, 0.0573], ["S", 0.0161, 0.1852, 0.9972], ["S", 0.0171, 0.1841, 0.1154], ["W", 0.5171, 0.8513, 0.058], ["S", 0.1835, 0.52, 0.999], ["S", 0.1838, 0.5158, 0.1171], ["W", 0.5169, 0.3524, 0.0573], ["S", 0.1828, 0.0173, 0.9975], ["S", 0.1865, 0.023, 0.1143], ["W", 0.6829, 0.6855, 0.058], ["S", 0.3521, 0.3535, 0.9975], ["S", 0.3492, 0.3506, 0.1157], ["W", 0.8496, 0.0181, 0.0566], ["S", 0.5167, 0.6854, 0.9984], ["S", 0.5157, 0.6841, 0.1166], ["W", 0.6846, 0.1854, 0.0568], ["S", 0.3479, 0.8488, 0.0008], ["S", 0.3504, 0.8538, 0.117], ["W", 0.8505, 0.5183, 0.0588], ["S", 0.5171, 0.1854, 0.9981], ["S", 0.5178, 0.1853, 0.1151], ["W", 0.0167, 0.8528, 0.0578], ["S", 0.6857, 0.5208, 0.9999], ["S", 0.6822, 0.5179, 0.1174], ["W", 0.0168, 0.3516, 0.0572], ["S", 0.6815, 0.0169, 0.9978], ["S", 0.6846, 0.0197, 0.1158], ["Mg", 0.8912, 0.5639, 0.6723], ["O", 0.9871, 0.5599, 0.8933], ["Mg", 0.0399, 0.1307, 0.6376], ["Mg", 0.2925, 0.4415, 0.4276], ["Mg", 0.5433, 0.6743, 0.2627], ["O", 0.3612, 0.1262, 0.4116], ["Mg", 0.2089, 0.8316, 0.3338], ["O", 0.6946, 0.9218, 0.4111], ["Mg", 0.9797, 0.3551, 0.4431], ["Mg", 0.2528, 0.0497, 0.2516], ["N", 0.0718, 0.9061, 0.2161], ["Mg", 0.4006, 0.2086, 0.4794], ["Mg", 0.5832, 0.2302, 0.6959], ["N", 0.5398, 0.8381, 0.2261], ["N", 0.7581, 0.399, 0.5576], ["Mg", 0.8247, 0.3779, 0.8771], ["Mg", 0.5093, 0.5139, 0.4905], ["O", 0.974, 0.3117, 0.7781], ["Mg", 0.8007, 0.1366, 0.8033], ["Mg", 0.6766, 0.5179, 0.7866], ["O", 0.385, 0.8916, 0.7024], ["O", 0.5398, 0.5786, 0.5604], ["O", 0.4568, 0.2973, 0.6041], ["O", 0.947, 0.2294, 0.3766], ["Mg", 0.5004, 0.9334, 0.6419], ["O", 0.4416, 0.6364, 0.4529], ["O", 0.1112, 0.8017, 0.3986], ["Mg", 0.1276, 0.4263, 0.6749], ["O", 0.3799, 0.1509, 0.7058], ["O", 0.8893, 0.9355, 0.3206], ["N", 0.7424, 0.7154, 0.7462], ["O", 0.7917, 0.6738, 0.3749], ["O", 0.6359, 0.1021, 0.3158], ["O", 0.5394, 0.347, 0.3205], ["Mg", 0.9447, 0.5513, 0.527], ["O", 0.0421, 0.8409, 0.823], ["O", 0.7329, 0.6682, 0.8512], ["O", 0.194, 0.2858, 0.5876], ["O", 0.8915, 0.4956, 0.4549], ["Mg", 0.6503, 0.569, 0.69], ["Mg", 0.6318, 0.8014, 0.4703], ["Mg", 0.3405, 0.2905, 0.6764], ["O", 0.4589, 0.4939, 0.6711], ["O", 0.0243, 0.7488, 0.5538], ["Mg", 0.5395, 0.9936, 0.8641], ["Mg", 0.2174, 0.4685, 0.2368], ["Mg", 0.2358, 0.8633, 0.8372], ["O", 0.7091, 0.1801, 0.8578], ["O", 0.4487, 0.2228, 0.2298], ["O", 0.7432, 0.7073, 0.4835], ["N", 0.0606, 0.7606, 0.6912], ["Mg", 0.7166, 0.8173, 0.8076], ["N", 0.4144, 0.0447, 0.8194], ["O", 0.6892, 0.156, 0.7409], ["Mg", 0.6969, 0.3107, 0.4812], ["Mg", 0.0137, 0.1363, 0.3065], ["Mg", 0.7076, 0.7984, 0.353], ["O", 0.7835, 0.6417, 0.6333], ["Mg", 0.217, 0.152, 0.3793], ["Mg", 0.9113, 0.8211, 0.5211], ["O", 0.8806, 0.0131, 0.8085], ["O", 0.6777, 0.2181, 0.4125], ["Mg", 0.8349, 0.059, 0.5471], ["O", 0.824, 0.4762, 0.8103], ["Mg", 0.595, 0.2292, 0.278], ["O", 0.2386, 0.5663, 0.7245], ["Mg", 0.3714, 0.4633, 0.6], ["Mg", 0.9764, 0.8541, 0.3715], ["O", 0.1866, 0.1748, 0.7995], ["Mg", 0.8914, 0.0725, 0.422], ["O", 0.2629, 0.3509, 0.365], ["O", 0.6533, 0.3865, 0.8955], ["Mg", 0.6544, 0.7769, 0.5846], ["Mg", 0.4074, 0.639, 0.6819], ["N", 0.963, 0.1959, 0.4906], ["Mg", 0.9073, 0.8223, 0.2645], ["O", 0.4922, 0.3489, 0.8001], ["Mg", 0.2094, 0.7261, 0.7279], ["Mg", 0.484, 0.9488, 0.5258], ["Mg", 0.0416, 0.0148, 0.8344], ["Mg", 0.5428, 0.2826, 0.3889], ["Mg", 0.8322, 0.3204, 0.6074], ["Mg", 0.2248, 0.6758, 0.5871], ["Mg", 0.9128, 0.6526, 0.8512], ["Mg", 0.5924, 0.0206, 0.3865], ["O", 0.5653, 0.873, 0.8106], ["Mg", 0.3468, 0.1513, 0.7773], ["Mg", 0.355, 0.3363, 0.3046], ["O", 0.3914, 0.8783, 0.3751], ["O", 0.1331, 0.5861, 0.2355], ["Mg", 0.8048, 0.1596, 0.6788], ["Mg", 0.9565, 0.7846, 0.7503], ["O", 0.2722, 0.5626, 0.6248], ["O", 0.1564, 0.2682, 0.6923], ["O", 0.5834, 0.4002, 0.4538], ["Mg", 0.3332, 0.3666, 0.8186], ["Mg", 0.7472, 0.8582, 0.6965], ["Mg", 0.2173, 0.8959, 0.5394], ["O", 0.309, 0.833, 0.4887], ["O", 0.6337, 0.9051, 0.5332], ["Mg", 0.1257, 0.1536, 0.4818], ["O", 0.2096, 0.7021, 0.8009], ["Mg", 0.8394, 0.3727, 0.751], ["O", 0.923, 0.4637, 0.3398], ["Mg", 0.0718, 0.3317, 0.5503], ["Mg", 0.2524, 0.6372, 0.4771], ["Mg", 0.9765, 0.8207, 0.6216], ["O", 0.7582, 0.4102, 0.2555], ["Mg", 0.7603, 0.5771, 0.4377], ["Mg", 0.5625, 0.2455, 0.8418], ["Mg", 0.023, 0.596, 0.3962], ["Mg", 0.2651, 0.1617, 0.5791], ["O", 0.709, 0.433, 0.7127], ["Mg", 0.954, 0.4438, 0.2645], ["O", 0.0581, 0.3256, 0.278], ["O", 0.303, 0.5117, 0.8332], ["Mg", 0.6528, 0.4959, 0.5855], ["O", 0.3996, 0.4759, 0.2505], ["O", 0.3115, 0.911, 0.2726], ["Mg", 0.4867, 0.9044, 0.2919], ["O", 0.1466, 0.0177, 0.6281], ["Mg", 0.2486, 0.9591, 0.6746], ["Mg", 0.1311, 0.7614, 0.2367], ["O", 0.218, 0.0606, 0.5156], ["Mg", 0.1086, 0.4, 0.3487], ["Mg", 0.5691, 0.2191, 0.5791], ["O", 0.1985, 0.1338, 0.3056], ["Mg", 0.3911, 0.7006, 0.3844], ["O", 0.1186, 0.5334, 0.5339], ["Mg", 0.2926, 0.9271, 0.4282], ["O", 0.8921, 0.0494, 0.6955], ["O", 0.7127, 0.653, 0.2671], ["O", 0.6374, 0.1479, 0.6362], ["O", 0.9139, 0.2021, 0.6029], ["O", 0.3676, 0.8247, 0.8887], ["O", 0.5176, 0.7434, 0.3277], ["O", 0.5864, 0.8128, 0.6522], ["O", 0.046, 0.0307, 0.4191], ["O", 0.3532, 0.8854, 0.5892], ["Mg", 0.815, 0.5697, 0.3139], ["O", 0.5213, 0.139, 0.5127], ["O", 0.0139, 0.7429, 0.3021], ["Mg", 0.15, 0.4963, 0.7912], ["O", 0.9236, 0.3952, 0.6744], ["O", 0.3134, 0.3344, 0.4809], ["N", 0.1721, 0.5345, 0.411], ["Mg", 0.7992, 0.2626, 0.3523], ["O", 0.8698, 0.9072, 0.5782], ["Mg", 0.5018, 0.981, 0.7626], ["Mg", 0.3783, 0.708, 0.8325], ["Mg", 0.0366, 0.1744, 0.7509], ["Mg", 0.5965, 0.4533, 0.247], ["H", 0.4647, 0.8132, 0.1994], ["H", 0.0455, 0.9265, 0.182], ["H", 0.4598, 0.2082, 0.1945], ["H", 0.6305, 0.9058, 0.2081], ["H", 0.3463, 0.7934, 0.9232], ["H", 0.036, 0.5861, 0.9248], ["H", 0.619, 0.3745, 0.9294], ["H", 0.6782, 0.6138, 0.8797]]}, "structure_after_r2scan": {"lattice_angstrom": [[10.97, 0.0, 0.0], [-5.485, 9.5, 0.0], [0.0, 0.0, 26.506]], "sites_fractional": [["W", 0.2913, 0.7303, 0.0555], ["S", 0.9586, 0.397, 0.9966], ["S", 0.9592, 0.397, 0.1153], ["W", 0.4583, 0.0647, 0.0552], ["S", 0.1242, 0.7287, 0.9962], ["S", 0.1254, 0.7329, 0.1147], ["W", 0.292, 0.2302, 0.0549], ["S", 0.9581, 0.8969, 0.9945], ["S", 0.957, 0.8962, 0.1123], ["W", 0.4592, 0.5647, 0.0551], ["S", 0.1259, 0.2318, 0.9956], ["S", 0.125, 0.2295, 0.1143], ["W", 0.6265, 0.8973, 0.0554], ["S", 0.292, 0.5644, 0.996], ["S", 0.2926, 0.5639, 0.1149], ["W", 0.6259, 0.3977, 0.0555], ["S", 0.2926, 0.0642, 0.9952], ["S", 0.29, 0.0625, 0.1141], ["W", 0.7912, 0.73, 0.0544], ["S", 0.4589, 0.3978, 0.996], ["S", 0.4585, 0.3974, 0.1143], ["W", 0.9584, 0.0639, 0.0542], ["S", 0.6247, 0.7307, 0.9954], ["S", 0.6261, 0.7302, 0.1144], ["W", 0.7925, 0.2304, 0.0558], ["S", 0.4604, 0.8983, 0.9969], ["S", 0.4588, 0.8983, 0.1141], ["W", 0.9591, 0.5638, 0.056], ["S", 0.6262, 0.2304, 0.9965], ["S", 0.6252, 0.2307, 0.1148], ["W", 0.1251, 0.8971, 0.0543], ["S", 0.7938, 0.5641, 0.9966], ["S", 0.7921, 0.5652, 0.115], ["W", 0.1257, 0.3976, 0.0555], ["S", 0.7914, 0.0645, 0.9957], ["S", 0.7934, 0.0635, 0.1146], ["Mg", 0.8533, 0.552, 0.6724], ["O", 0.9487, 0.5505, 0.8976], ["Mg", 0.0047, 0.1243, 0.6432], ["Mg", 0.2782, 0.4286, 0.4283], ["Mg", 0.5341, 0.6602, 0.261], ["O", 0.3469, 0.1113, 0.4108], ["Mg", 0.1851, 0.7982, 0.3262], ["O", 0.6854, 0.9068, 0.4094], ["Mg", 0.9667, 0.3429, 0.4445], ["Mg", 0.2516, 0.0397, 0.2529], ["N", 0.0733, 0.9031, 0.2132], ["Mg", 0.3834, 0.1934, 0.4791], ["Mg", 0.5266, 0.2335, 0.6817], ["N", 0.5358, 0.828, 0.2257], ["N", 0.7366, 0.3876, 0.558], ["Mg", 0.807, 0.3752, 0.8639], ["Mg", 0.4947, 0.5014, 0.4915], ["O", 0.9222, 0.3083, 0.7881], ["Mg", 0.7467, 0.1208, 0.8057], ["Mg", 0.6294, 0.5138, 0.7892], ["O", 0.3445, 0.8875, 0.7033], ["O", 0.513, 0.5624, 0.5626], ["O", 0.4459, 0.2733, 0.6131], ["O", 0.9362, 0.2106, 0.3749], ["Mg", 0.4618, 0.9205, 0.6427], ["O", 0.4266, 0.6241, 0.4526], ["O", 0.0968, 0.787, 0.3903], ["Mg", 0.0907, 0.4225, 0.6787], ["O", 0.3355, 0.1491, 0.7109], ["O", 0.8866, 0.9175, 0.3188], ["N", 0.6972, 0.7046, 0.7487], ["O", 0.7851, 0.661, 0.3737], ["O", 0.6265, 0.0882, 0.3147], ["O", 0.5321, 0.3346, 0.3191], ["Mg", 0.924, 0.5349, 0.5268], ["O", 0.9921, 0.8278, 0.8294], ["O", 0.6845, 0.668, 0.8558], ["O", 0.1813, 0.2832, 0.5957], ["O", 0.8749, 0.4829, 0.4548], ["Mg", 0.6141, 0.5632, 0.6899], ["Mg", 0.6163, 0.7877, 0.4692], ["Mg", 0.2881, 0.2844, 0.6802], ["O", 0.4198, 0.4844, 0.6732], ["O", 0.0071, 0.7333, 0.5559], ["Mg", 0.4916, 0.9857, 0.8659], ["Mg", 0.2082, 0.4517, 0.2357], ["Mg", 0.1891, 0.8593, 0.8394], ["O", 0.6629, 0.173, 0.8609], ["O", 0.4444, 0.2067, 0.2277], ["O", 0.7184, 0.6842, 0.4838], ["N", 0.0192, 0.7494, 0.6953], ["Mg", 0.6736, 0.8118, 0.8096], ["N", 0.3699, 0.0432, 0.8237], ["O", 0.6484, 0.1464, 0.7442], ["Mg", 0.6801, 0.2957, 0.48], ["Mg", 0.0036, 0.1236, 0.3064], ["Mg", 0.6986, 0.7835, 0.3503], ["O", 0.7507, 0.6327, 0.6333], ["Mg", 0.205, 0.1407, 0.3794], ["Mg", 0.8732, 0.7872, 0.5279], ["O", 0.8369, 0.007, 0.8108], ["O", 0.6673, 0.2033, 0.4114], ["Mg", 0.8139, 0.0452, 0.5473], ["O", 0.7942, 0.4905, 0.8056], ["Mg", 0.5923, 0.2185, 0.2762], ["O", 0.2041, 0.5597, 0.7297], ["Mg", 0.3428, 0.4708, 0.6029], ["Mg", 0.9619, 0.8483, 0.3771], ["O", 0.1428, 0.1713, 0.8051], ["Mg", 0.8794, 0.0612, 0.4235], ["O", 0.2538, 0.3403, 0.3654], ["O", 0.6532, 0.4092, 0.8926], ["Mg", 0.6258, 0.7638, 0.5869], ["Mg", 0.3716, 0.6315, 0.6861], ["N", 0.9482, 0.1826, 0.4916], ["Mg", 0.9048, 0.803, 0.262], ["O", 0.4486, 0.3498, 0.8094], ["Mg", 0.1713, 0.7182, 0.7297], ["Mg", 0.4618, 0.9315, 0.5238], ["Mg", 0.9961, 0.0043, 0.8357], ["Mg", 0.5301, 0.2655, 0.3881], ["Mg", 0.8095, 0.3079, 0.6084], ["Mg", 0.1861, 0.6659, 0.5874], ["Mg", 0.856, 0.6408, 0.8598], ["Mg", 0.5825, 0.006, 0.3857], ["O", 0.523, 0.8702, 0.8128], ["Mg", 0.3089, 0.1565, 0.7821], ["Mg", 0.3472, 0.3275, 0.3056], ["O", 0.3813, 0.862, 0.3701], ["O", 0.1289, 0.5712, 0.2237], ["Mg", 0.7581, 0.1479, 0.6838], ["Mg", 0.9071, 0.7511, 0.7571], ["O", 0.2347, 0.5596, 0.629], ["O", 0.1094, 0.2626, 0.6992], ["O", 0.5662, 0.3837, 0.4525], ["Mg", 0.2841, 0.3618, 0.8262], ["Mg", 0.7094, 0.8513, 0.6998], ["Mg", 0.1966, 0.8838, 0.5351], ["O", 0.2884, 0.822, 0.4838], ["O", 0.6134, 0.8899, 0.5314], ["Mg", 0.1113, 0.1409, 0.4838], ["O", 0.1656, 0.6984, 0.8032], ["Mg", 0.786, 0.3604, 0.7505], ["O", 0.9097, 0.4481, 0.3397], ["Mg", 0.0537, 0.3173, 0.5527], ["Mg", 0.2358, 0.6252, 0.4768], ["Mg", 0.9478, 0.8151, 0.6266], ["O", 0.7494, 0.3985, 0.2523], ["Mg", 0.7417, 0.5603, 0.4365], ["Mg", 0.5199, 0.2437, 0.8493], ["Mg", 0.0064, 0.5802, 0.3962], ["Mg", 0.2462, 0.1521, 0.5857], ["O", 0.6652, 0.421, 0.71], ["Mg", 0.9534, 0.4561, 0.2639], ["O", 0.0525, 0.3186, 0.2781], ["O", 0.2501, 0.506, 0.8405], ["Mg", 0.6237, 0.4762, 0.5882], ["O", 0.3915, 0.4603, 0.2484], ["O", 0.3013, 0.8918, 0.2687], ["Mg", 0.4753, 0.8898, 0.2922], ["O", 0.1113, 0.0142, 0.6344], ["Mg", 0.2046, 0.9554, 0.6835], ["Mg", 0.1315, 0.7507, 0.227], ["O", 0.2079, 0.0585, 0.5208], ["Mg", 0.0958, 0.3854, 0.3492], ["Mg", 0.5504, 0.2019, 0.5764], ["O", 0.1918, 0.1241, 0.3049], ["Mg", 0.3792, 0.6844, 0.3833], ["O", 0.0998, 0.519, 0.5332], ["Mg", 0.2791, 0.9103, 0.4209], ["O", 0.8504, 0.0428, 0.6993], ["O", 0.7033, 0.6395, 0.2646], ["O", 0.607, 0.1323, 0.6365], ["O", 0.8927, 0.1925, 0.6021], ["O", 0.318, 0.816, 0.8912], ["O", 0.5066, 0.7236, 0.3265], ["O", 0.5498, 0.7997, 0.6538], ["O", 0.0354, 0.0201, 0.4205], ["O", 0.3293, 0.8699, 0.5853], ["Mg", 0.7996, 0.551, 0.3124], ["O", 0.5063, 0.1245, 0.5105], ["O", 0.0002, 0.6958, 0.2874], ["Mg", 0.103, 0.4906, 0.7946], ["O", 0.8864, 0.3828, 0.6771], ["O", 0.2984, 0.322, 0.4816], ["N", 0.1559, 0.5201, 0.4108], ["Mg", 0.7906, 0.2473, 0.3512], ["O", 0.8404, 0.8901, 0.58], ["Mg", 0.4588, 0.9877, 0.7632], ["Mg", 0.3351, 0.704, 0.8327], ["Mg", 0.9882, 0.1679, 0.757], ["Mg", 0.5839, 0.4376, 0.2457], ["H", 0.4631, 0.8117, 0.199], ["H", 0.0658, 0.9612, 0.185], ["H", 0.4549, 0.1874, 0.193], ["H", 0.6292, 0.9005, 0.2103], ["H", 0.2964, 0.7749, 0.9243], ["H", 0.0483, 0.5884, 0.895], ["H", 0.6372, 0.4045, 0.9283], ["H", 0.6203, 0.6109, 0.882]]}, "definitions": "The barrier for holes is the channel's valence edge less the insulator's, and that for electrons is the insulator's conduction edge less the channel's. By our own rule, the glass's valence edge passes over one filled level for every 20 anions, which in oxides usually puts it 0.2 to 0.7 eV under the highest, and with nitrogen can put it further. Its conduction edge passes over up to as many empty levels that are spread over fewer than ten atoms.", "run_times": ["r²SCAN and HSE06 on the channel in our DFT code, 2 runs (3 to 12 atoms): 22 to 28 s each on 16 vCPUs (AMD EPYC, Intel Xeon).", "melt, quench and vibrations of the glass with PET-MAD, 6 runs (133 atoms): 2,557 to 3,021 s each on 4 vCPUs (AMD EPYC).", "r²SCAN relaxation of the glass in our DFT code, 6 runs (133 atoms): 213 to 528 s each on 16 vCPUs (AMD EPYC).", "levels of the glass in our DFT code, once with HSE06 and twice with dielectric-dependent PBE0, 6 runs (133 atoms): 305 to 602 s each on 16 vCPUs (AMD EPYC).", "melt and quench of the film with PET-MAD, 16 runs (160 atoms): 2,472 to 3,070 s each on 4 vCPUs (AMD EPYC).", "relaxation of the sheet on the film with PET-MAD and D3, 16 runs (196 atoms): 416 to 879 s each on 4 vCPUs (AMD EPYC).", "r²SCAN+rVV10 relaxation of the stack in our DFT code, 16 runs (196 atoms): 78 to 167 s each on 16 vCPUs (AMD EPYC, Intel Xeon)."]}